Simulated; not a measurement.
{"formula": "InGeSe", "space_group": "R-3m", "property": "shifts of the vibrations at Γ with pressure", "method": {"name": "harmonic modes at Γ, from force constants by displacements in r²SCAN+rVV10, in cells with 2% less and more volume, with the shape and atoms relaxed", "program": "The DFT code, with our own scripts for the modes and their slopes", "known_error": "In our tests on 14 insulators without moments, half of 62 measured slopes, all under 10 cm⁻¹ per GPa, were met within 0.4, and nine in ten within 1.1."}, "notes": ["A Grüneisen parameter is −d ln ν/d ln V, and a slope is that times the frequency over the bulk modulus, both at zero pressure and 0 K.", "Under 50 cm⁻¹ neither a Grüneisen parameter nor a slope counts as a value, since a small error in the forces can change them much.", "In our tests, two codes' Grüneisen parameters differed by up to 0.15 for lines above 170 cm⁻¹, and mostly by up to 0.4 for those from 90 to 150, and none under 90 was compared. For a line near 90 cm⁻¹ that pressure softens fast, they were −5.9 and −4.4.", "Polar modes are taken at their transverse frequencies."], "caution": "The crystal's structure or ground state is in some doubt; see the notes after the results.", "values": {"highest_mode_slope_cm-1_per_GPa": 5.7, "highest_mode_gruneisen_parameter": 0.66, "least_gruneisen_parameter_of_modes_from_50_cm-1": 0.49, "modes": [{"frequency_cm-1": 37, "symmetry": "Eg", "allowed_in": "Raman", "gruneisen_parameter": null, "slope_cm-1_per_GPa": null, "kinetic_energy_and_motion": "In 61%, Se 38%"}, {"frequency_cm-1": 50, "symmetry": "Eu", "allowed_in": "infrared", "gruneisen_parameter": null, "slope_cm-1_per_GPa": null, "kinetic_energy_and_motion": "Ge 73%, In 17%"}, {"frequency_cm-1": 84, "symmetry": "A1g", "allowed_in": "Raman", "gruneisen_parameter": 2.4, "slope_cm-1_per_GPa": 6.2, "kinetic_energy_and_motion": "Se 50%, In 46%"}, {"frequency_cm-1": 154, "symmetry": "A2u", "allowed_in": "infrared", "gruneisen_parameter": 0.6, "slope_cm-1_per_GPa": 2.9, "kinetic_energy_and_motion": "Se 52%, Ge 48%"}, {"frequency_cm-1": 175, "symmetry": "Eu", "allowed_in": "infrared", "gruneisen_parameter": 0.62, "slope_cm-1_per_GPa": 3.4, "kinetic_energy_and_motion": "Se 60%, In 39%"}, {"frequency_cm-1": 176, "symmetry": "Eg", "allowed_in": "Raman", "gruneisen_parameter": 0.68, "slope_cm-1_per_GPa": 3.7, "kinetic_energy_and_motion": "Se 61%, In 39%"}, {"frequency_cm-1": 204, "symmetry": "A1g", "allowed_in": "Raman", "gruneisen_parameter": 0.54, "slope_cm-1_per_GPa": 3.4, "kinetic_energy_and_motion": "Se 47%, In 38%"}, {"frequency_cm-1": 225, "symmetry": "A2u", "allowed_in": "infrared", "gruneisen_parameter": 0.59, "slope_cm-1_per_GPa": 4.1, "kinetic_energy_and_motion": "In 57%, Ge 25%, Se 18%; stretches In–Ge"}, {"frequency_cm-1": 268, "symmetry": "A1g", "allowed_in": "Raman", "gruneisen_parameter": 0.49, "slope_cm-1_per_GPa": 4.0, "kinetic_energy_and_motion": "Ge 83%, In 15%; stretches In–Ge"}, {"frequency_cm-1": 279, "symmetry": "Eg", "allowed_in": "Raman", "gruneisen_parameter": 0.66, "slope_cm-1_per_GPa": 5.7, "kinetic_energy_and_motion": "Ge 100%; stretches Ge–Ge"}], "bulk_modulus_GPa": 32, "percent_change_of_axes_for_1_percent_of_volume": {"a": 0.2, "c": 0.59}}, "structure": {"cell": {"a": 4.016, "c": 35.146}, "sites": [["In", "6c", 0, 0, 0.2529], ["Ge", "6c", 0, 0, 0.1784], ["Se", "6c", 0, 0, 0.3779]], "relaxed_in": "r²SCAN+rVV10", "starting_structure": "a calculated one from the Alexandria database"}, "ground_state": {"method": "r²SCAN+rVV10", "program": "dft", "energy_above_hull_meV_per_atom": 6, "magnetic_order": "none"}, "notes_on_the_results": {"notes": ["A separate calculation of its harmonic spectrum, by frozen waves, found no imaginary mode at its own wavevectors.", "The remaining notes are on the crystal's structure and ground state.", "In r²SCAN+rVV10, a gap as narrow as this crystal's is often half the real one, or less."]}, "run_times": {"this_property": ["r²SCAN+rVV10 relaxation in a fixed cell, 7 runs (6 atoms, 338 k-points): from 5 s (3 steps) to 11 s (5 steps) on 16 vCPUs (AMD EPYC), summing to 55 s.", "r²SCAN+rVV10 finite-difference Γ-point phonons with their ground state, 4 runs (6 atoms): from 36 s (338 k-points) to 83 s (1,024 k-points) on 16 vCPUs (AMD EPYC), summing to 4.2 min.", "Together these used 82 vCPU-minutes."]}}